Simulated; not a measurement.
{"material": "Pm-3m LaPd₃(100) on Fm-3m ScSb(100)", "family": "joints between two conductors", "design": {"substrate": "ScSb", "film": "LaPd3", "fit": 1}, "method": "One abrupt interface between two stoichiometric slabs in vacuum, at 0 K, with the film strained to the substrate. Indices are on the axes of each space group's standard setting. Each crystal was relaxed beforehand in r²SCAN+rVV10 in VASP. The learned potential PET-MAD ranked its faces and endings, and with D3 chose the arrangement, and but for magnetic metals and some other magnets set the film's thinning and inner displacements and each slab's far face, which DFT holds as they are. r²SCAN+rVV10 in our DFT code (PAW, 480 eV, dipole correction) relaxed up to 6 Å on each side of the interface, and the same atoms of each slab alone, for up to three pairs of endings. The values are those of the pair with the highest work of separation less the cost of its two cuts, which is the potential's less what the bare slabs gain in DFT.", "check_against_measurements": {"summary": "The works were compared with published values for 30 pairs. The 6 pairs of solid elements, whose values rest on estimated surface energies, were 0.27 J/m² off (root mean square), but the 24 of a metal on a carbide, nitride or boride, mostly measured as liquid drops and then raised by 28% (the median by which the solid metals' calculated surface energies exceed their liquids' measured surface tensions), were 1.3 J/m² too high on average, and their differences hardly beat predicting none (1.15 against 1.26 J/m²). The work functions of 41 faces, nearly all of elements, were 0.31 eV off, and 0.11 eV too low on average. Works between other compounds, and the distance, are unchecked. About a fifth of the library was added after this comparison: most of its magnets, ordered alloys and semimetals, every crystal of over 24 atoms, and those with Pr, Nd or a noble gas.", "properties": {"work of separation": {"bar": "missed, with an error in a change of 1.18 J/m², against a bar of 0.45 and 1.44 for predicting no change", "least_change_taken_as_resolved": "1.45 J/m²"}, "contact potential": {"bar": "missed, with an error in a change of 0.41 eV, against a bar of 0.30 and 0.82 for predicting no change", "least_change_taken_as_resolved": "0.45 eV"}}}, "warnings": ["Nothing tests how far the two crystals would react in time, or whether this interface could be grown. Other faces, endings or oxygen contents can give very different values."], "substrate": {"formula": "ScSb", "space_group": "Fm-3m", "lattice_lengths_A": [5.872, 5.872, 5.872], "face": "(100)", "cells_in_the_ending": 1, "outer_planes_before_relaxing": "ScSb, ScSb at 2.9 Å", "on_the_relaxed_bare_face": "each element's outermost atom lies at a depth of 0.0 Å for Sb and 0.3 Å for Sc", "bare_work_function_eV": 4.32}, "film": {"formula": "LaPd3", "space_group": "Pm-3m", "lattice_lengths_A": [4.184, 4.184, 4.184], "face": "(100)", "cells_in_the_ending": 1, "outer_planes_before_relaxing": "Pd₂, LaPd at 2.1 Å", "on_the_relaxed_bare_face": "each element's outermost atom lies at a depth of 0.0 Å for Pd and 2.0 Å for La", "note": "The lattice lengths are the unstrained crystal's, and the bare levels the strained film's.", "bare_work_function_eV": 4.87}, "fit": "1 cell of LaPd₃(100) on 1 of ScSb(100), with [001] along [011], in 17.2 Å² and 20 atoms; the film is strained by −0.8% and −0.8% in the plane and +0.8% along its normal", "values": {"work_of_separation_J_per_m2": 3.02, "shortest_distance_across_A": 2.78, "contact_potential_eV": 0.55}, "standard_errors": {}, "definitions": {"work_of_separation_J_per_m2": "The energy to part the interface into two relaxed slabs, with the film still strained.", "shortest_distance_across_A": "The shortest distance between an atom of the substrate and one of the film.", "contact_potential_eV": "The film's work function less the substrate's, on the bare faces that join."}, "search": ["the learned potential PET-MAD, with D3's dispersion, relaxed 32 placings of 2 pairs of endings, and has a work of separation of 3.14 J/m² for this one", "ScSb ends, before relaxing and in one cell of its face, in ScSb, ScSb at 2.9 Å", "LaPd₃ ends, before relaxing and in one cell of its face, in Pd₂, LaPd at 2.1 Å"], "other_endings": [], "bonding": "shortest distance across 2.78 Å (Pd–Sb, the film's atom first); contacts within 1.17 times their covalent radii and 0.7 Å of both atoms' shortest: Pd–Sb 23.2 per nm² at 2.78 Å, Pd–Sc 23.2 per nm² at 2.88 Å", "structure": {"cell_A": [[4.152, 0.0, 0.0], [0.0, 4.152, 0.0], [0.0, 0.0, 35.84]], "symbols": "Sc Sb Sc Sb Sc Sb Sc Sb La Pd Pd Pd La Pd Pd Pd La Pd Pd Pd", "substrate_atoms": 8, "positions_from_the_learned_potential_A": [[2.07, 2.08, 7.42], [4.15, 0.01, 7.12], [0.0, 0.0, 10.15], [2.08, 2.08, 10.24], [2.08, 2.08, 13.17], [4.15, 0.0, 13.07], [4.15, 4.15, 15.94], [2.07, 2.08, 16.14], [2.08, 2.08, 28.72], [0.01, 4.15, 28.33], [0.01, 2.07, 26.49], [2.09, 0.0, 26.49], [2.08, 2.08, 24.35], [0.01, 0.0, 24.36], [0.01, 2.08, 22.26], [2.08, 0.0, 22.26], [2.08, 2.08, 20.16], [0.0, 0.0, 20.17], [4.15, 2.07, 17.99], [2.08, 4.15, 18.0]], "relaxed_positions_A": [[2.07, 2.08, 7.42], [4.15, 0.01, 7.12], [0.0, 0.0, 10.15], [2.08, 2.08, 10.24], [2.08, 2.08, 13.18], [4.15, 0.0, 13.09], [4.16, 4.16, 16.0], [2.08, 2.08, 16.14], [2.08, 2.08, 28.72], [0.01, 4.15, 28.33], [0.01, 2.08, 26.49], [2.09, 0.0, 26.49], [2.08, 2.08, 24.34], [0.01, 0.0, 24.36], [0.01, 2.08, 22.26], [2.08, 0.0, 22.26], [2.08, 2.08, 20.15], [0.0, 0.0, 20.16], [4.16, 2.08, 18.0], [2.08, 4.15, 18.0]], "largest_force_eV_per_A": 0.011}, "run_times": ["structure search with the learned potential PET-MAD and D3 (20 atoms): 80 s on 16 vCPUs (Intel Xeon).", "r²SCAN+rVV10 relaxation of a slab in our DFT code, 3 runs (8 to 20 atoms): 18 to 72 s each on 16 vCPUs (AMD EPYC, Intel Xeon).", "r²SCAN+rVV10 single point of a slab in our DFT code, 3 runs (8 to 20 atoms): 14 to 59 s each on 16 vCPUs (Intel Xeon)."]}